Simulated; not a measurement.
{"formula": "CsRb2K(TeO3)2", "space_group": "P321", "property": "effective masses", "method": {"name": "r²SCAN without spin–orbit coupling or phonons, as the bare bands' conductivity masses, averaged over each edge's carriers at 300 K", "program": "The DFT code and BoltzTraP2 26.3.1", "known_error": "We have no test on bands as narrow as its holes', whose masses depend strongly on the functional, and whose real carriers often hop as small polarons, while in our tests the electrons' masses of 12 semiconductors were 8% off HSE06's."}, "notes": ["A carrier's mass is the harmonic mean over directions.", "The distance to the next band is the least at one k-point, among the states within 0.1 eV of the edge.", "A density-of-states mass gives the effective density of states at 300 K, and can lie under the conductivity mass where a band isn't parabolic.", "The remaining notes are on the crystal's structure and ground state.", "The gap in r²SCAN is typically 20 to 30% too narrow, by our tests."], "structure": {"cell": {"a": 6.497, "c": 7.763}, "sites": [["Cs", "1a", 0, 0, 0], ["Rb", "2d", "1/3", "2/3", 0.3692], ["K", "1b", 0, 0, 0.5], ["Te", "2d", "1/3", "2/3", 0.822], ["O", "6g", 0.1361, 0.7566, 0.7131]], "relaxed_in": "r²SCAN", "starting_structure": "a calculated one from the Open Quantum Materials Database"}, "values": {"electron_mass_mₑ": 1.2, "electron_masses_by_direction_mₑ": {"in the ab plane": 0.98, "along c": 2.3}, "electron_density_of_states_mass_mₑ": 1.9, "effective_density_of_conduction_states_at_300_K_per_cm3": 6.6e+19, "conduction_bottom_at": "K", "distance_to_the_next_conduction_band_eV": 0.75, "hole_mass_mₑ": 8.4, "hole_masses_by_direction_mₑ": {"in the ab plane": 6.0, "along c": 40}, "hole_density_of_states_mass_mₑ": 7.0, "effective_density_of_valence_states_at_300_K_per_cm3": 4.6e+20, "valence_top_at": "Γ", "distance_to_the_next_valence_band_eV": 0.05}, "ground_state": {"method": "r²SCAN", "program": "dft", "energy_above_hull_meV_per_atom": 11, "magnetic_order": "none"}, "run_times": {"this_property": ["r²SCAN single point with band energies, 2 runs (12 atoms, 36 k-points): 13 s (bands at 1 k-point) and 25 s (bands at 31 k-points) on 4 vCPUs (Intel Xeon).", "r²SCAN single point with band energies, 4 runs (12 atoms, 36 k-points): from 8 s (bands at 71 k-points) to 22 s (bands at 320 k-points) on 16 vCPUs, summing to 65 s.", "BoltzTraP2, band interpolation and Boltzmann transport (12 atoms, 7 bands, 244 irreducible k-points): 5 s on 4 vCPUs (Intel Xeon).", "Together these used 20 vCPU-minutes."]}}